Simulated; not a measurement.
{"formula": "CaScGaS4", "space_group": "Imma", "property": "effective masses", "method": {"name": "r²SCAN without spin–orbit coupling or phonons, as the bare bands' conductivity masses, averaged over each edge's carriers at 300 K", "program": "The DFT code and BoltzTraP2 26.3.1"}, "notes": ["A carrier's mass is the harmonic mean over directions.", "The distance to the next band is the least at one k-point, among the states within 0.1 eV of the edge."], "caution": "Some of these results are doubtful; see the notes after them.", "values": {"electron_mass_mₑ": 0.28, "electron_masses_by_direction_mₑ": {"along a": 0.24, "along c": 0.28, "along b": 0.34}, "electron_density_of_states_mass_mₑ": 0.27, "effective_density_of_conduction_states_at_300_K_per_cm3": 3.5e+18, "conduction_bottom_at": "Γ", "distance_to_the_next_conduction_band_eV": 1.61, "hole_mass_mₑ": 0.76, "hole_masses_by_direction_mₑ": {"along a": 0.37, "along c": 1.1, "along b": 3.5}, "hole_density_of_states_mass_mₑ": 1.1, "effective_density_of_valence_states_at_300_K_per_cm3": 2.8e+19, "valence_top_at": "Γ", "distance_to_the_next_valence_band_eV": 0.08}, "structure": {"cell": {"a": 7.451, "b": 7.67, "c": 10.722}, "sites": [["Ca", "4c", 0.25, 0.25, 0.25], ["Sc", "4a", 0, 0, 0], ["Ga", "4e", 0, 0.25, 0.6361], ["S", "8h", 0, 0.0093, 0.7601], ["S", "8i", 0.2426, 0.25, 0.9926]], "relaxed_in": "r²SCAN", "starting_structure": "a calculated one from the Alexandria database"}, "ground_state": {"method": "r²SCAN", "program": "dft", "energy_above_hull_meV_per_atom": 102, "magnetic_order": "none"}, "notes_on_the_results": {"notes": ["The gap of these bands, 0.46 eV, is well under HSE06's with spin–orbit coupling, 1.05, so a light band's mass is probably too light.", "The remaining notes are on the crystal's structure and ground state.", "In r²SCAN, a gap as narrow as this crystal's is often half the real one, or less."], "on_the_method": {"known_error": "These bands' gap is far from HSE06's, which our tests don't cover, and a light band's mass can then be off by a factor of two or more."}}, "run_times": {"this_property": ["r²SCAN single point with band energies (14 atoms, 72 k-points, bands at 38 k-points): 19 s on 4 vCPUs (AMD EPYC).", "r²SCAN single point with band energies, 5 runs (14 atoms, 72 k-points): from 9 s (bands at 118 k-points) to 20 s (bands at 320 k-points) on 16 vCPUs (AMD EPYC), summing to 76 s.", "BoltzTraP2, band interpolation and Boltzmann transport (14 atoms, 4 bands, 516 irreducible k-points): 13 s on 4 vCPUs (AMD EPYC).", "Together these used 22 vCPU-minutes."]}}